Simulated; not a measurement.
{"formula": "ZnNi2O4", "space_group": "I4_1/a", "property": "surface energy and work function", "of": {"face": "(1 1 0)", "termination": "half a plane of Zn, with O at 0.84 Å beneath it as cut"}, "method": {"name": "r²SCAN on a slab", "program": "dft", "known_error": "In our r²SCAN tests on four faces of Fe and Ni, work functions were 0.25 to 1.0 eV too low, and Fe's mean surface energy matched measurement; other magnets' are untested."}, "notes": ["The slab was started in the crystal's magnetic order, and no other was tried at the face.", "The surface stress is rough: in our test on one face of a metal, it went from 0.8 to 1.9 N/m with the mesh and the thickness.", "The moments are sizes, for each element's outermost atoms, however deep those lie. Each is within a sphere whose radius is about 0.4 of its atom's shortest bond, so a change in that bond at the face changes the value by that alone.", "The cut leaves half of one plane on each side, and a face that ends in a whole plane can have very different values.", "The cut breaks 12.1 Ni–O (1.88 to 2.08 Å) and 6.0 Zn–O (1.95 Å) bonds per nm², for the two new faces together.", "The slab's atoms weren't shaken in DFT, so any distortion that orders the orbitals at the face may have been missed. In our tests with a U on six faces whose ions have a choice of orbitals, shaking lowered two surface energies, by 12 and 23%.", "The slab is bare and stoichiometric. A learned potential (PET-OMat) chose its cut and starting positions, from which r²SCAN relaxed it. A reconstruction may have been missed, and no other thickness was tried.", "The remaining notes are on the crystal's structure and ground state.", "r²SCAN can choose the wrong magnetic order, or give one to a crystal that really has none."], "caution": "Some of these results are doubtful; see the notes after them.", "values": {"surface_energy_J_per_m2": 1.21, "work_function_eV": 5.29, "tensile_surface_stress_averaged_over_directions_N_per_m": 1.3, "outer_atoms_move_out_from_slab_middle_A": {"Zn": -0.72}, "moment_within_spheres_of_topmost_atoms_μB": {"Ni": 0.82}, "their_moment_within_spheres_in_the_crystal_μB": {"Ni": 0.86}}, "structure": {"origin_choice": 2, "cell": {"a": 5.843, "c": 8.01}, "sites": [["Zn", "4a", 0, 0.25, 0.125], ["Ni", "8d", 0, 0, 0.5], ["O", "16f", 0.0228, 0.0231, 0.7349]], "relaxed_in": "r²SCAN", "starting_structure": "a calculated one from the Materials Project", "slab": {"atoms": 84, "thickness_A": 12.4, "surface_cell": {"a": 8.01, "b": 8.26, "gamma": 90.0}}}, "ground_state": {"method": "r²SCAN", "program": "dft", "energy_above_hull_meV_per_atom": 0, "magnetic_order": "ferromagnetic"}, "notes_on_the_results": {"notes": ["The slab has a gap of 0.11 eV, at whose middle the Fermi level is taken.", "In r²SCAN+U (U = 2.4 eV on Ni) the crystal has a gap of 0.19 eV. Here it's relaxed and cut without the U, which our slabs keep only for closed shells, or for magnets with a clear gap. The slab's d or f electrons may still have settled in other orbitals than the crystal's, which isn't checked directly.", "Another cut of this face gives 1.18 J/m², as the mean of its two sides.", "The remaining notes are on the crystal's structure and ground state.", "The gap depends on the magnetic order: on the k-points of the final runs in r²SCAN, an order with opposed spins at +5.5 meV per Ni has a gap about 0.4 eV wider than the given order's.", "Without a U, the gap in r²SCAN of a compound with moments on an open d shell can be several times too narrow."]}, "run_times": {"this_property": ["The learned potential PET-OMat, first guess at the structure, which DFT may not use (14 atoms): 10 s on 4 vCPUs (AMD EPYC).", "The learned potential PET-OMat, screening and relaxations of candidate slabs, 4 runs: from 95 s (at most 194 atoms, 1 face) to 4.6 min (at most 96 atoms, 12 faces) on 16 vCPUs (AMD EPYC), summing to 11 min.", "r²SCAN relaxation in a fixed cell, 6 runs (spin-polarised, cell with vacuum): from 2.1 min (42 atoms, 49 k-points, 6 steps) to 18 min (84 atoms, 28 k-points, 14 steps) on 16 vCPUs (AMD EPYC), summing to 37 min.", "r²SCAN single point, 12 runs (spin-polarised): from 79 s (14 atoms, 1,400 k-points) to 7.8 min (84 atoms, 50 k-points, cell with vacuum) on 16 vCPUs (AMD EPYC), summing to 41 min.", "r²SCAN single point with band energies (84 atoms, 49 k-points, bands at 16 k-points, spin-polarised, cell with vacuum): 6.5 min on 16 vCPUs (AMD EPYC).", "Together these used 26 vCPU-hours.", "These runs were for 6 cuts of its faces together."]}}